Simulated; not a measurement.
{"formula": "CrIr3", "space_group": "Pm-3m", "property": "plasma frequency and Fermi velocity", "method": {"name": "r²SCAN", "program": "The DFT code and BoltzTraP2 26.3.1", "known_error": "In our tests on 28 metals, its plasma frequencies missed the measured ones by 13% in the median and were mostly too high, most of all in the magnets Fe and FeSn, at 1.7 and 2.6 times the measured."}, "notes": ["BoltzTraP2 interpolated the bands from 140 irreducible k-points. The sums over the Fermi surface are at 300 K, without spin–orbit coupling. The plasma frequency is Drude's, unscreened. All electrons are taken to have one mean free path λ, which isn't calculated. Correlations that make electrons heavier are left out.", "These are the figures of the magnetic order that is given, and can change much with that order.", "The remaining notes are on the crystal's structure and ground state.", "r²SCAN can give a metal moments that are too large, or that the real one lacks, and can choose the wrong order."], "structure": {"cell": {"a": 3.806}, "sites": [["Cr", "1a", 0, 0, 0], ["Ir", "3c", 0, 0.5, 0.5]], "relaxed_in": "r²SCAN", "starting_structure": "a calculated one from the Materials Project"}, "values": {"plasma_frequency_eV": 7.48, "rms_fermi_velocity_1e5_m_per_s": 6.55, "resistivity_times_mean_free_path_1e-16_ohm_m2": 6.19, "spin_polarisation_of_current_percent": 45}, "ground_state": {"method": "r²SCAN", "program": "dft", "energy_above_hull_meV_per_atom": 0, "magnetic_order": "ferromagnetic"}, "notes_on_the_results": {"notes": ["The mean plasma frequency is 6.36 eV for the majority spin and 3.94 eV for the minority spin, which add in squares. In these sums the two spins have 0.50 and 0.19 states per eV and atom, with root-mean-square velocities of 6.55 and 6.53 × 10⁵ m/s. With one relaxation time, the current's spin polarisation is 45%, in favour of the majority spin."]}, "run_times": {"this_property": ["r²SCAN single point with band energies, 3 runs (4 atoms, 4,000 k-points, spin-polarised): from 42 s (bands at 60 k-points) to 61 s (bands at 320 k-points) on 4 vCPUs (Intel Xeon), summing to 2.5 min.", "BoltzTraP2, band interpolation and Boltzmann transport, 2 runs (4 atoms, 15 bands): 32 s (60 irreducible k-points) and 39 s (140 irreducible k-points) on 4 vCPUs (AMD EPYC).", "Together these used 15 vCPU-minutes."]}}